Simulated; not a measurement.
{"formula": "MgIr4B4", "space_group": "P4_2/nmc", "property": "Mössbauer parameters", "of": {"nucleus": "193Ir"}, "method": {"name": "r²SCAN", "program": "dft", "known_error": "These runs use's own PAW data, which differ from the ground state's."}, "notes": ["Spin–orbit coupling is left out, which can move the gradients at and beside Ir. In our tests it moved some heavy elements' by next to nothing, and Bi's in Bi₂Se₃ by over half.", "Where the asymmetry is near 1, the signs and Vzz's axis say little."], "caution": "The crystal's structure or ground state is in some doubt; see the notes after the results.", "values": {"sites": {"Ir": {"isomer_shift_mm_per_s": -0.33, "quadrupole_splitting_mm_per_s": -1.26, "Vzz_1e21_V_per_m2": -7.13, "asymmetry": 0.97, "Vzz_axis": "at 82° to its shortest bond (to B)"}}}, "structure": {"origin_choice": 2, "cell": {"a": 5.4, "c": 7.123}, "sites": [["Mg", "2a", 0.75, 0.25, 0.75], ["Ir", "8g", 0.25, 0.504, 0.5967], ["B", "8g", 0.25, 0.0737, 0.8967]], "relaxed_in": "r²SCAN", "starting_structure": "a calculated one from the Alexandria database"}, "ground_state": {"method": "r²SCAN", "program": "dft", "energy_above_hull_meV_per_atom": 89, "magnetic_order": "none"}, "notes_on_the_results": {"notes": ["The parameters are for atoms at rest. Velocities are for the γ ray of 73 keV. The splitting has the sign of eQVzz, for the ground level's tabulated quadrupole moment Q of +751 mb (Stone, IAEA, INDC(NDS)-0833, 2021).", "By Löwdin's projections in the DFT code, Ir's d orbitals hold 7.93 electrons, and dxy + dx²−y² − (dxz + dyz)/2 − dz² is +0.21, with z along the axis of Vzz. These counts move charge from anions to cations, so they compare only between sites with like neighbours, and to about 0.03 electron. A positive imbalance makes Vzz more positive, but uneven p orbitals, which aren't counted, often outweigh it.", "The isomer shift is against Ir metal, from the density at the nucleus by a straight line that is fitted to the measured shifts of 7 sites. So few sites make the known error itself unsure, and five of them are complex ions, which we calculated in salts of our own choice.", "The remaining notes are on the crystal's structure and ground state.", "Another structure of this formula, one from Alexandria in space group P4_2/n, lies 66 meV per atom below the crystal."]}, "run_times": {"this_property": ["r²SCAN single point with electric field gradients (18 atoms, 864 k-points): 96 s on 4 vCPUs (Intel Xeon).", "r²SCAN single point with electric field gradients on a coarser k-mesh as a check (18 atoms, 567 k-points): 45 s on 4 vCPUs (Intel Xeon).", "r²SCAN single point (18 atoms, 567 k-points): 15 s on 16 vCPUs (Intel Xeon).", "Together these used 13 vCPU-minutes."]}}